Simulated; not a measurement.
{"formula": "Ba2CuAuO4", "space_group": "P4/mmm", "property": "magnetic ground state among collinear orders", "method": {"name": "r²SCAN", "program": "dft", "known_error": "On oxides and halides that come out as metals without a U in our tests, it told rightly whether a magnet has a net moment or is an antiferromagnet in 25 of 44, and gave moments to 32 of 38 that have no magnetic order. Its competing phases and elements may have used one too. Put on one zero, their energies agreed within 0.13 meV per atom in nine of ten, but about one magnetic run in fifty ended in another state."}, "notes": ["The moments are spins alone, and a site's is that within a sphere whose radius is about 0.4 of its atom's shortest bond.", "A label such as O2 counts that element's sites, in the structure's order.", "The values with spin–orbit coupling rest on a further run, with no atom moved and the spins started along c. All the others leave it out.", "r²SCAN binds monovalent Cu in oxides too weakly against divalent Cu and the metal, by about 0.1 eV for each Cu atom in our test against measurement. So it makes Cu₂O unstable against CuO and Cu, though the real one is stable.", "Without a U, r²SCAN can turn an insulating oxide or halide with moments into a metal.", "r²SCAN can give a metal moments that are too large, or that the real one lacks, and can choose the wrong order."], "caution": "Some of these results are doubtful; see the notes after them.", "values": {"magnetic_order": "ferromagnetic", "kind_of_order_is_decided_in_this_method": false, "net_moment_μB_per_formula_unit": 0.64, "magnetisation_T": 0.056, "site_moments_μB": {"Cu": 0.09, "Au": 0.12, "O2": 0.17}, "spin_polarisation_at_fermi_level_percent": -68, "with_spin_orbit": {"sizes_of_spin_moments_μB": {"O": {"from": 0.01, "to": 0.16}}, "net_spin_moment_μB_per_formula_unit": 0.51}, "without_it_on_the_same_k_points": {"sizes_of_spin_moments_μB": {"O": {"from": 0.01, "to": 0.17}}, "net_spin_moment_μB_per_formula_unit": 0.56}, "list_of_orders": [{"order": "parallel spins", "energy_meV_per_magnetic_atom": 0}, {"order": "spins opposed in none of the O2–O2 pairs at 3.83 Å and all at 5.28 Å", "energy_meV_per_magnetic_atom": 0.1}, {"order": "spins opposed in all of the O2–O2 pairs at 3.83 Å and all at 5.28 Å", "energy_meV_per_magnetic_atom": 1.2}, {"order": "spins opposed in all of the O2–O2 pairs at 3.83 Å and none at 5.28 Å", "energy_meV_per_magnetic_atom": 1.6}]}, "structure": {"cell": {"a": 3.826, "c": 9.207}, "sites": [["Ba", "2g", 0, 0, 0.2177], ["Cu", "1c", 0.5, 0.5, 0], ["Au", "1d", 0.5, 0.5, 0.5], ["O", "2f", 0, 0.5, 0], ["O", "2h", 0.5, 0.5, 0.2865]], "relaxed_in": "r²SCAN", "starting_structure": "a calculated one, made by putting other elements into a structure from the Materials Project or the Crystallography Open Database and relaxing it with the learned potential PET-OMat"}, "ground_state": {"method": "r²SCAN", "program": "dft", "energy_above_hull_meV_per_atom": 34}, "notes_on_the_results": {"notes": ["By their coarse meshes of k-points, the list's energies can be several meV off.", "The polarisation is averaged over about 0.1 eV, and is negative since it favours the minority spin.", "The magnetic order is undecided, since the lowest states are too close to rank with confidence. One of them has a net moment of 0.1 μB per formula unit, and the values are for another. The pairs that O bridges at over 140° are Cu–O–Cu at 3.83 Å (180°).", "This is the lowest state found from 11 collinear starts. The list's distances and energies, per Cu or Au atom, are from rougher runs with fewer k-points, on the structure relaxed from parallel spins. With the full k-points, and relaxed only where that promised a gain, the best other state lies 0.2 meV per Cu or Au atom higher. The list leaves out the state without moments, which lies at +15.3."]}}